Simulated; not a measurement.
{"formula": "MgInSn", "space_group": "I4mm", "property": "plasma frequency and Fermi velocity", "method": {"name": "r²SCAN", "program": "The DFT code and BoltzTraP2 26.3.1", "known_error": "In our tests on 28 metals, its plasma frequencies missed the measured ones by 13% in the median and were mostly too high, most of all in the magnets Fe and FeSn, at 1.7 and 2.6 times the measured."}, "notes": ["BoltzTraP2 interpolated the bands from 1635 irreducible k-points. The sums over the Fermi surface are at 300 K, without spin–orbit coupling. The plasma frequency is Drude's, unscreened. All electrons are taken to have one mean free path λ, which isn't calculated. Correlations that make electrons heavier are left out.", "The remaining notes are on the crystal's structure and ground state.", "r²SCAN puts grey tin, the reference for Sn, about 0.1 eV per atom too far below white tin, the metal (against the real difference in Mehl et al., arXiv:2010.07168). So a metal's formation energy can be about 0.1 eV too high for each Sn atom, as our fit to measured intermetallics also finds, with a wide scatter. That changes its energy above the hull only where elemental Sn is a competing phase."], "caution": "The crystal's structure or ground state is in some doubt; see the notes after the results.", "structure": {"cell": {"a": 3.364, "c": 12.985}, "sites": [["Mg", "2a", 0, 0, 0], ["In", "2a", 0, 0, 0.3388], ["Sn", "2a", 0, 0, 0.6586]], "relaxed_in": "r²SCAN", "starting_structure": "a calculated one from the Alexandria database"}, "values": {"plasma_frequency_eV": 8.76, "rms_fermi_velocity_1e5_m_per_s": 12.7, "resistivity_times_mean_free_path_1e-16_ohm_m2": 8.56, "lowest_plasma_frequency_eV": 7.38, "highest_plasma_frequency_eV": 9.38, "resistivity_times_mean_free_path_along_best_axis_1e-16_ohm_m2": 7.89, "resistivity_times_mean_free_path_along_worst_axis_1e-16_ohm_m2": 10.3}, "ground_state": {"method": "r²SCAN", "program": "dft", "energy_above_hull_meV_per_atom": 123, "magnetic_order": "none"}, "notes_on_the_results": {"notes": ["The plasma frequency is 9.38 eV in the ab plane and 7.38 along c, with a root mean square of 8.76. On their own k-mesh, these sums have 0.45 states per eV and atom at the Fermi level.", "The resistivity times λ is 7.89 × 10⁻¹⁶ Ω m² in the ab plane and 10.3 along c, with a harmonic mean of 8.56.", "The remaining notes are on the crystal's structure and ground state.", "Another structure of this formula, one from Alexandria in space group P-62m, lies 57 meV per atom below the crystal."]}, "run_times": {"this_property": ["r²SCAN single point with band energies, 6 runs (3 atoms, 576 k-points): from 10 s (bands at 108 k-points) to 17 s (bands at 638 k-points) on 4 vCPUs (AMD EPYC), summing to 79 s.", "r²SCAN single point with band energies (3 atoms, 576 k-points, bands at 1,635 k-points): 10 s on 16 vCPUs (AMD EPYC).", "BoltzTraP2, band interpolation and Boltzmann transport, 4 runs (3 atoms, 4 bands): from 9 s (638 irreducible k-points) to 20 s (1,635 irreducible k-points) on 4 vCPUs (AMD EPYC), summing to 50 s.", "Together these used 11 vCPU-minutes."]}}